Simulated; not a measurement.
{"formula": "Ta2WMo6", "space_group": "C2/m", "property": "plasma frequency and Fermi velocity", "method": {"name": "r²SCAN", "program": "The DFT code and BoltzTraP2 26.3.1", "known_error": "In our tests on 28 metals, its plasma frequencies missed the measured ones by 13% in the median and were mostly too high, most of all in the magnets Fe and FeSn, at 1.7 and 2.6 times the measured."}, "notes": ["BoltzTraP2 interpolated the bands from 8938 irreducible k-points. The sums over the Fermi surface are at 300 K, without spin–orbit coupling. The plasma frequency is Drude's, unscreened. All electrons are taken to have one mean free path λ, which isn't calculated. Correlations that make electrons heavier are left out."], "structure": {"cell": {"a": 13.158, "b": 4.489, "c": 5.276, "beta": 111.39}, "sites": [["Ta", "4i", 0.1132, 0, 0.5595], ["W", "2a", 0, 0, 0], ["Mo", "4i", 0.2226, 0, 0.117], ["Mo", "4i", 0.3338, 0, 0.6711], ["Mo", "4i", 0.4457, 0, 0.2221]], "relaxed_in": "r²SCAN", "starting_structure": "a calculated one from the Alexandria database"}, "values": {"plasma_frequency_eV": 6.74, "rms_fermi_velocity_1e5_m_per_s": 7.78, "resistivity_times_mean_free_path_1e-16_ohm_m2": 8.82, "lowest_plasma_frequency_eV": 6.68, "highest_plasma_frequency_eV": 6.84, "resistivity_times_mean_free_path_along_best_axis_1e-16_ohm_m2": 8.66, "resistivity_times_mean_free_path_along_worst_axis_1e-16_ohm_m2": 9.13}, "ground_state": {"method": "r²SCAN", "program": "dft", "energy_above_hull_meV_per_atom": 28, "magnetic_order": "none"}, "notes_on_the_results": {"notes": ["The plasma frequency is 6.84 eV along b, 6.71 at 7° from the normal to the bc plane and 6.68 at 7° from c, with a root mean square of 6.74. On their own k-mesh, these sums have 0.46 states per eV and atom at the Fermi level.", "The resistivity times λ is 8.66 × 10⁻¹⁶ Ω m² along b, 8.68 at 3° from the normal to the ab plane and 9.13 at 3° from a, with a harmonic mean of 8.82."]}, "run_times": {"this_property": ["r²SCAN single point with band energies, 17 runs (9 atoms, 320 k-points): from 11 s (bands at 164 k-points) to 32 s (bands at 1,277 k-points) on 16 vCPUs, summing to 6.0 min.", "BoltzTraP2, band interpolation and Boltzmann transport, 4 runs (9 atoms): from 10 s (7 bands, 164 irreducible k-points) to 54 s (7 bands, 2,938 irreducible k-points) on 4 vCPUs (AMD EPYC), summing to 90 s.", "BoltzTraP2, band interpolation and Boltzmann transport (9 atoms, 7 bands, 8,938 irreducible k-points): 4.8 min on 32 vCPUs (AMD EPYC).", "Together these used 4.2 vCPU-hours."]}}